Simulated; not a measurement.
{"film": "amorphous InGaZnO₄ of low density (5.53 g/cm³)", "defect": "an oxygen vacancy", "method": "Plane-wave PAW DFT in VASP 6.6.1, with the potentials In_d, Ga_d_GW, Zn, O and H, at 450 eV, in a periodic amorphous cell of about 72 metal atoms, made self-consistent at the one k-point (¼, ¼, ¼). Each run begins with a rough one in PBEsol, which in a charged cell gives a BRMIX warning, as it starts from neutral atoms. Every run is a single point at a structure that r²SCAN relaxed in our DFT code, in a cell that a learned potential had quenched. A defect's structure is a minimum from a search about one site. It needn't be the lowest there, nor its charge the stable one. The cell has one defect for about 100 O, and a uniform background cancels any charge. Its O are matched to the perfect film's by the least movement, which also names any vacant site, and a distance from the defect is from the nearest of that site and its H. The O K edge is the absorption of X-rays by one O's 1s electron, in the dipole approximation, as the mean of three polarisations. The cell is made self-consistent, without spin, with a whole 1s electron or half of one taken from that O and from the cell, in the meta-GGA r²SCAN or LAK. With that density held, the empty levels are found at four special k-points. A line's energy is its level, plus the cost in total energy of the whole hole in the same functional, plus one constant for each method, which puts crystalline ZnO's highest peak at 537.6 eV, the median of seven published spectra, which span 1.1 eV. Lines are Gaussians, 1 eV wide at half height, and there are no vibrations or excitations of a second electron. Everything is for 528 to 548 eV. The edge is where the cross-section first reaches 0.25 Mb, the mean energy is weighted by it, and a peak is a maximum that stands out by 3% of the highest. An initial-state shift is the depth of r²SCAN's 1s level with no hole, less the mean in the perfect cell. For that, the levels of the half of the atoms that lie furthest from the defect are aligned with the perfect cell's. The O is the hydroxyl's, or at a vacancy the one within 4 Å whose level the vacancy changes most, up or down. It's compared with the O at the same site of the perfect film. A film's spectrum would be the mean over all its O. In, Ga and Zn count as bonded to O within 2.65, 2.35 and 2.5 Å, and to H within 2.45, 2.2 and 2.25, and H to O within 1.3.", "film's_making": "The film is modelled by 8 cubic, periodic and stoichiometric cells of 168 atoms, with no surface and no hydrogen of their own. A learned potential cooled each from a melt, at 10 K/ps from 1,900 to 700 K, in a swollen box that it then released, which left it less dense, with wider voids. r²SCAN relaxed the cells to zero pressure, though a cube keeps a shear stress of about 1 GPa, and aged them: it put a vacancy (neutral, and +2) or a proton at each O, or a hydride beside each metal atom, relaxed, undid that and relaxed again, and kept any form that was over 0.04 eV lower with no O–O or metal–metal bond. A wider search can still find lower ones. A sputtered or ALD film isn't made so, and its structure may differ.", "known_errors": "At three sites in r²SCAN with a whole hole, a 3×3×3 mesh in place of the four k-points changed the cross-section by 1% on average, and moved the edge and peaks by at most 0.1 eV, though a faint peak can come or go. No larger cell was tried, and no second code has repeated a spectrum.", "lab_check": "Six measured peaks of crystalline β-Ga₂O₃, In₂O₃ and Mg(OH)₂ were compared with our nearest ones. On the scale that we had fixed beforehand, from the highest peaks of ZnO and MgO, r²SCAN's with a whole hole were 1.0 eV off on average, or 30% of the peaks' spacing, which misses our bar of 15%. That matched different peaks of MgO, so after seeing the spectra we set the scale here on ZnO alone. On it the miss is 0.5 eV (15%) with a whole hole in either functional, which is no fresh test. Half a hole does as well on the oxides, but gives no separate first peak in the hydroxide. The heights weren't checked, and we found no measured spectrum of a film like these or of a defect.", "series": "O K edges: oxygen vacancies in amorphous InGaZnO₄ of low density (5.53 g/cm³)", "cell": {"name": "cell 2, site 166", "atoms_with_no_defect": "In24 Ga24 Zn24 O96", "side_Å": 12.94, "film's_density_g/cm³": 5.53}, "charge": "0", "metals_about_the_vacant_site_in_the_perfect_film": "In3Ga", "atoms_within_4_Å_of_the_defect_or_described_below,_by_their_numbers_in_this_cell,_xyz_in_Å": "the vacant site: 0.00 0.00 0.00; In 2: -1.17 -0.72 0.98; Ga 43: -0.78 -0.23 -1.60; O 89: 1.93 1.38 0.12; In 0: 0.20 2.09 1.19; In 13: 2.54 -0.54 -0.18; O 143: -0.63 0.69 2.53; O 104: 1.46 -2.24 0.45; O 126: 0.26 0.99 -2.62; O 121: -0.58 -1.98 -2.16; O 109: -0.27 2.99 -0.64; O 145: -2.49 0.41 -1.98; Zn 65: 1.00 -2.82 -1.33; O 83: 2.26 -1.22 -2.13; O 165: -2.47 -2.26 0.20; O 119: -3.24 0.16 1.00; O 91: -0.67 -2.28 2.45; In 18: 1.56 2.71 -1.58; Ga 38: 0.95 -3.22 2.03; In 20: -3.75 -1.02 -0.89", "O": "atom 165", "is": "the most changed O within 4 Å", "neighbours_(and_how_many_O_each_metal_has)": "In at 2.03 Å (5 O), In at 2.09 Å (6 O), In at 2.16 Å (4 O)", "from_the_defect_Å": 3.35, "in_the_perfect_film": "In at 2.04 Å (5 O), In at 2.10 Å (5 O), In at 2.11 Å (6 O)", "moved_from_there_Å": 0.12, "initial-state_shift_in_r²SCAN_eV": -0.71, "of_which_the_change_from_the_perfect_film_eV": -0.32, "absorption_in_the_perfect_film": {"cross-section_in_Mb_at_every_0.5_eV_from_528_eV": {"r²SCAN, whole hole": "0.00 0.00 0.00 0.00 0.01 0.03 0.11 0.27 0.51 0.89 1.29 1.24 0.85 0.62 0.54 0.49 0.53 0.54 0.46 0.40 0.43 0.55 0.63 0.65 0.63 0.60 0.57 0.50 0.45 0.47 0.43 0.37 0.36 0.34 0.32 0.32 0.33 0.33 0.33 0.31 0.29", "r²SCAN, half a hole": "0.00 0.00 0.00 0.01 0.02 0.07 0.16 0.27 0.44 0.77 1.22 1.43 1.18 0.82 0.63 0.65 0.70 0.63 0.52 0.48 0.55 0.63 0.71 0.77 0.76 0.76 0.69 0.62 0.62 0.58 0.50 0.46 0.42 0.39 0.38 0.38 0.37 0.37 0.35 0.33 0.34", "LAK, whole hole": "0.00 0.00 0.00 0.00 0.01 0.04 0.12 0.27 0.50 0.88 1.28 1.20 0.84 0.64 0.54 0.49 0.52 0.53 0.45 0.38 0.42 0.52 0.58 0.61 0.60 0.57 0.56 0.49 0.45 0.47 0.43 0.37 0.34 0.32 0.32 0.32 0.33 0.32 0.32 0.31 0.28"}, "peaks_in_eV_(and_Mb)": {"r²SCAN, whole hole": "533.2 (1.35), 536.3 (0.55), 539.6 (0.65)", "r²SCAN, half a hole": "533.4 (1.43), 535.9 (0.70), 540.3 (0.77)", "LAK, whole hole": "533.2 (1.32), 536.3 (0.54), 539.7 (0.61)"}, "edge_eV": {"r²SCAN, whole hole": 531.45, "r²SCAN, half a hole": 531.43, "LAK, whole hole": 531.44}, "mean_energy_eV": {"r²SCAN, whole hole": 538.24, "r²SCAN, half a hole": 538.36, "LAK, whole hole": 538.22}}, "absorption_with_the_defect": {"cross-section_in_Mb_at_every_0.5_eV_from_528_eV": {"r²SCAN, whole hole": "0.00 0.00 0.00 0.01 0.03 0.09 0.19 0.34 0.57 0.95 1.19 0.97 0.73 0.66 0.54 0.46 0.43 0.39 0.42 0.49 0.54 0.57 0.56 0.59 0.65 0.66 0.57 0.50 0.53 0.51 0.44 0.42 0.38 0.34 0.35 0.36 0.37 0.37 0.34 0.31 0.30", "r²SCAN, half a hole": "0.00 0.00 0.01 0.04 0.08 0.14 0.22 0.33 0.54 0.92 1.22 1.20 1.02 0.80 0.64 0.57 0.49 0.47 0.52 0.57 0.62 0.63 0.64 0.71 0.80 0.77 0.67 0.68 0.66 0.58 0.56 0.49 0.42 0.41 0.42 0.42 0.43 0.40 0.37 0.35 0.33", "LAK, whole hole": "0.00 0.00 0.00 0.01 0.04 0.10 0.19 0.34 0.57 0.96 1.17 0.95 0.73 0.64 0.52 0.44 0.41 0.39 0.41 0.47 0.51 0.53 0.54 0.56 0.61 0.63 0.55 0.50 0.54 0.50 0.43 0.41 0.36 0.34 0.35 0.36 0.37 0.36 0.33 0.30 0.29"}, "peaks_in_eV_(and_Mb)": {"r²SCAN, whole hole": "533.0 (1.19), 540.3 (0.67)", "r²SCAN, half a hole": "533.2 (1.25), 540.1 (0.80)", "LAK, whole hole": "532.9 (1.17), 540.3 (0.63), 542.1 (0.54)"}, "edge_eV": {"r²SCAN, whole hole": 531.23, "r²SCAN, half a hole": 531.16, "LAK, whole hole": 531.22}, "mean_energy_eV": {"r²SCAN, whole hole": 538.38, "r²SCAN, half a hole": 538.43, "LAK, whole hole": 538.36}}, "change_from_the_perfect_film_eV": {"edge": {"r²SCAN, whole hole": -0.22, "r²SCAN, half a hole": -0.27, "LAK, whole hole": -0.22}, "mean energy": {"r²SCAN, whole hole": 0.15, "r²SCAN, half a hole": 0.07, "LAK, whole hole": 0.14}}, "run_times": ["r²SCAN ground state, with core levels and field gradients, in VASP, 2 runs (167 to 168 atoms): 736 to 1,280 s each on 16 vCPUs (AMD EPYC, Intel Xeon).", "r²SCAN single point with a core hole, and its absorption at that density, in VASP, 2 runs (167 to 168 atoms): 2,127 to 3,066 s each on 16 vCPUs (AMD EPYC, Intel Xeon).", "r²SCAN single point with half a core hole, and its absorption at that density, in VASP, 2 runs (167 to 168 atoms): 1,498 to 1,972 s each on 16 vCPUs (AMD EPYC).", "LAK single point with a core hole, and its absorption at that density, in VASP, 2 runs (167 to 168 atoms): 3,067 to 3,354 s each on 16 vCPUs (AMD EPYC).", "LAK ground state, with core levels and field gradients, in VASP, 2 runs (167 to 168 atoms): 544 to 743 s each on 16 vCPUs (Intel Xeon)."]}